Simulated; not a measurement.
{"formula": "Tl3Mn2USe6", "space_group": "C2/m", "property": "relaxed structure and formation energy", "method": {"name": "r²SCAN+rVV10", "program": "dft", "known_error": "On compounds of Pa to Cm in our tests, with or without rVV10, it missed over 50 measured formation enthalpies by 0.07 to 0.08 eV per atom and 147 volumes by 2.2% on average. Its competing phases and elements may have used any of our builds. Put on one zero, their energies agreed within 0.13 meV per atom in nine of ten, but about one magnetic run in fifty ended in another state."}, "notes": ["A learned potential took the relaxation's first steps, and DFT finished it. No distortion of lower symmetry was looked for, except any that an order of spins or orbitals brings, so the crystal may be unstable against one.", "The values with spin–orbit coupling rest on a further run, with no atom moved and the spins started along c. All the others leave it out. With Pa to Cm we haven't tested the coupling's effect on the formation energy against measurement, and it can differ much between functionals and between programs.", "The hull is built from a list of measured and predicted phases of these elements, in the same method. Most of those were relaxed by a learned potential and then loosely by DFT, which in a few left the potential's cell as it was.", "In our tests the cohesive energies of 22 transition metals missed by 0.4 eV per atom on average, and a compound carries its elements' errors in proportion.", "In our tests the cohesive energies of Th to Cm missed by up to 1 eV per atom.", "Without spin–orbit coupling, which lowers free atoms of Tl, Pb, Bi and Po, the cohesive energy is too high.", "A label such as Tl1 counts that element's sites, in the structure's order.", "Our list of phases has no other structure of this formula, so none was compared.", "A partly filled 5f shell has several states in r²SCAN, and a calculation can end in one that is up to 0.1 eV per atom above the lowest, with another gap and another ranking of the magnetic orders.", "The moments on uranium are the spins alone, without the orbital moment, which opposes the spin and is usually as large or larger. The real moments on uranium, and their order, may be quite different, or they may vanish.", "Uranium has no stable isotope, so this crystal is radioactive.", "r²SCAN+rVV10 can choose the wrong magnetic order, or give one to a crystal that really has none."], "caution": "Some of these results are doubtful; see the notes after them.", "structure": {"cell": {"a": 6.815, "b": 11.8, "c": 8.047, "beta": 106.38}, "sites": [["Tl", "2a", 0, 0, 0], ["Tl", "4g", 0, 0.3352, 0], ["Mn", "4h", 0, 0.1669, 0.5], ["U", "2d", 0, 0.5, 0.5], ["Se", "4i", 0.2277, 0, 0.6983], ["Se", "8j", 0.2348, 0.3311, 0.6982]], "relaxed_in": "r²SCAN+rVV10", "before_relaxation": {"source": "a calculated one from the Alexandria database", "space_group": "C2/m", "cell": {"a": 6.857, "b": 11.879, "c": 8.155, "beta": 106.28}, "sites": [["Tl", "2a", 0, 0, 0], ["Tl", "4g", 0, 0.3352, 0], ["Mn", "4h", 0, 0.1669, 0.5], ["U", "2d", 0, 0.5, 0.5], ["Se", "4i", 0.2275, 0, 0.6953], ["Se", "8j", 0.2335, 0.3314, 0.695]]}}, "values": {"formation_energy_eV_per_atom": -0.908, "energy_above_hull_meV_per_atom": 0, "cohesive_energy_eV_per_atom": 3.92, "band_gap_eV": 0.54, "gap_is_direct": false, "least_direct_gap_eV": 0.62, "density_g_per_cm3": 7.68, "volume_Å3_per_atom": 25.87, "magnetic_order": "ferromagnetic", "kind_of_order_is_decided_in_this_method": false, "net_moment_μB_per_formula_unit": 11.0, "formation_energy_with_spin_orbit_eV_per_atom": -0.881, "band_gap_with_spin_orbit_eV": 0.55, "dimensions_of_bonding": 3, "is_polar": false, "nearest_neighbours_Å": {"Mn–Se": 2.72, "U–Se": 2.76, "Tl–Se": 3.23}, "neighbours": {"Tl1": "6 Se (2 at 3.23 and 4 at 3.26 Å)", "Tl2": "6 Se (4 at 3.25 and 2 at 3.26 Å)", "Mn": "6 Se (2 at 2.72 and 4 at 2.73 Å) [MnSe₆ octahedron]", "U": "6 Se (4 at 2.76 and 2 at 2.77 Å) [USe₆ octahedron]", "Se1": "2 Mn at 2.73 Å, 1 U at 2.77 Å and 3 Tl (1 at 3.23 and 2 at 3.25 Å)", "Se2": "2 Mn at 2.72 and 2.73 Å, 1 U at 2.76 Å and 3 Tl (1 at 3.25 and 2 at 3.26 Å)"}, "shortest_distances_of_other_pairs_Å": {"Tl–Tl": 3.89, "Mn–U": 3.93, "Mn–Mn": 3.93}, "lowest_mixture_of_other_formulas": [{"formula": "Tl4USe4", "space_group": "C2/m", "share_of_atoms": 0.375, "formation_energy_eV_per_atom": -0.854, "structure_is_from": "Alexandria"}, {"formula": "MnSe", "space_group": "P6_3/mmc", "share_of_atoms": 0.25, "formation_energy_eV_per_atom": -0.93, "structure_is_from": "the Materials Project"}, {"formula": "Tl2USe3", "space_group": "Fddd", "share_of_atoms": 0.25, "formation_energy_eV_per_atom": -1.031, "structure_is_from": "Alexandria"}, {"formula": "MnSe2", "space_group": "P-3m1", "share_of_atoms": 0.125, "formation_energy_eV_per_atom": -0.685, "structure_is_by_analogy": true}], "energy_above_that_mixture_meV_per_atom": -11}, "notes_on_the_results": {"notes": ["Through its 6 Se, each Tl shares edges with 6 Tl, 4 Mn and 2 U, and corners with 4 Mn and 2 U. Through its 6 Se, Mn shares edges with 6 Tl, 3 Mn and 3 U, and corners with 6 Tl. Through its 6 Se, U shares edges with 6 Tl and 6 Mn, and corners with 6 Tl.", "The formation energy is relative to hcp Tl, antiferromagnetic δ-Mn (lower in r²SCAN+rVV10 than its usual form), α-U and trigonal Se.", "The MnSe₂ in the mixture lies 50 meV per atom below a measured form, which is in space group Pa-3 (COD 1010097).", "The magnetic order is undecided, since the lowest states are too close to rank with confidence.", "The gap depends on the order: in r²SCAN+rVV10 and on the same k-points, another state, with opposed spins and no net moment, has a gap that is 0.11 eV wider.", "The band gap is indirect, from a point near k = (0.65, 0, −0.56) to Γ. Both edges of the gap belong to the majority spin. The least direct gap within one spin lies at a point near k = (0.66, 0, −0.36). r²SCAN puts the filled 5f levels of uranium too high and the empty ones too low, so the real gap may be much wider than r²SCAN's. Here k is in the reciprocal axes of the conventional cell.", "Spin–orbit coupling changes the gap by at most a third, and on average narrows the direct gaps by under a third of the least one, so the bands are taken not to be inverted by it."]}, "run_times": {"relaxation_and_ground_state": ["The learned potential PET-OMat, first guess at the structure, which DFT may not use (12 atoms): 8 s on 4 vCPUs (AMD EPYC).", "r²SCAN+rVV10 single point, 4 runs (12 atoms, spin-polarised): from 35 s to 55 s (both of those: 45 k-points, light settings) on 4 vCPUs (Intel Xeon), summing to 2.9 min.", "r²SCAN+rVV10 single point, 18 runs (spin-polarised): from 5 s (12 atoms, 60 k-points, light settings) to 31 s (24 atoms, 32 k-points, light settings) on 16 vCPUs, summing to 4.5 min.", "r²SCAN+rVV10 relaxation, 5 runs (spin-polarised): from 62 s (12 atoms, 192 k-points, 2 steps) to 7.7 min (48 atoms, 48 k-points, 4 steps) on 16 vCPUs, summing to 18 min.", "r²SCAN+rVV10 single point with band energies, 3 runs (12 atoms, spin-polarised): from 17 s (45 k-points, bands at 16 k-points) to 32 s (192 k-points, bands at 136 k-points) on 16 vCPUs, summing to 68 s.", "r²SCAN+rVV10+SOC single point with band energies, 2 runs (12 atoms, 45 k-points): 19 s (bands at 16 k-points) and 29 s (with a search for the band edges over many further k-points) on 16 vCPUs (AMD EPYC).", "Together these used 6.7 vCPU-hours."]}}